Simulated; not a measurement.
{"formula": "ScPt2Cu", "space_group": "I4/mmm", "property": "orbital make-up of the electronic states", "method": {"name": "r²SCAN, with Löwdin's projections of the states", "program": "our DFT code", "known_error": "In our tests on 61 crystals, our DFT code and VASP agreed within 0.05 eV on a centre and 1 point on a share nine times in ten, but another choice of orbitals often changes a share by 10 to 60% of itself, and typically moves a centre by 0.1 eV, or by 0.3 for an early metal's d and 0.7 for a metal's p."}, "notes": ["Our DFT code projects the states on free atoms' orbitals, made orthogonal by Löwdin's method, and our own script averages over energy, so counts and shares are approximate.", "A shell's centre is the mean energy of the middle 80% of its filled states, over all its element's atoms, and its marks are the means around their 10% and 90% points. Its count includes its share of the bonds, so a formally empty shell has one too.", "Energies are from the Fermi level, and states are counted down to −12 eV, or −17 for Sc 3d. A shell may have gaps between its marks, so its centre is a mean and needn't be a level. Weight in a distant band can pull a mark far out, and the centre too.", "Densities of states are of both spins, and are converged to about 5%, except beside narrow peaks and in dips. Those at the Fermi level are averaged over about 0.1 eV, so beside a steep edge they take in its tail.", "The d shell of Sc is wide enough to take in part of the neighbours' states, so its weight in the filled states and at the Fermi level can be too high.", "These states are calculated without spin–orbit coupling, which would split Pt 5d."], "caution": "Some of these results are doubtful; see the notes after them.", "values": {"filled_shells": {"Sc 3d": {"electrons_per_atom": 1.9, "centre_eV": -3.03, "lower_mark_eV": -5.5, "upper_mark_eV": -0.5}, "Pt 5d": {"electrons_per_atom": 9.0, "centre_eV": -3.37, "lower_mark_eV": -5.2, "upper_mark_eV": -1.4}, "Cu 3d": {"electrons_per_atom": 9.7, "centre_eV": -2.59, "lower_mark_eV": -4.2, "upper_mark_eV": -1.4}}, "states_at_the_fermi_level_per_eV_per_atom": 0.32, "mean_states_per_eV_per_atom_in_ranges_from_the_fermi_level": {"−1.5 to 0 eV": 0.76, "−0.3 to 0 eV": 0.33, "0 to 0.3 eV": 0.32, "0 to 1.5 eV": 0.32}, "shares_at_the_fermi_level_percent": {"Sc 3d": 29, "Pt 5d": 26, "Cu 3d": 5, "the rest": 40}, "states_at_the_fermi_level_per_eV_per_atom_of_its_element": {"Sc 3d": 0.38, "Pt 5d": 0.17, "Cu 3d": 0.067}}, "structure": {"cell": {"a": 4.029, "c": 7.509}, "sites": [["Sc", "2a", 0, 0, 0], ["Pt", "4d", 0, 0.5, 0.25], ["Cu", "2b", 0, 0, 0.5]], "relaxed_in": "r²SCAN", "starting_structure": "a calculated one from the Alexandria database"}, "ground_state": {"method": "r²SCAN", "program": "our DFT code", "energy_above_hull_meV_per_atom": 38, "magnetic_order": "none"}, "notes_on_the_results": {"notes": ["Within 1.5 eV of the Fermi level the density of states, per eV and atom and averaged over about 0.1 eV, is highest (1.61) at −1.35 eV. Within 1.5 eV of the Fermi level it is lowest (0.19) at the upper end of that range.", "The rest of the states lies in shells that aren't named, such as most elements' outer s, or in no orbital, as between the atoms. At the Fermi level it is so large that the named shells are a poor description. Most metals' empty p shells aren't projected on, so their neighbours' counts and shares take in part of that weight.", "The remaining notes are on the crystal's structure and ground state.", "The crystal lies 38 meV per atom above another structure of this formula, one from OQMD in space group P4/mmm."]}, "run_times": {"this_property": ["Our DFT code, r²SCAN single point with density of states (4 atoms, 10×10×10 k-mesh, 19×19×19 k-mesh for the density of states): 23 s on 4 vCPUs (AMD EPYC)."]}}